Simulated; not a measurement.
{"formula": "Ba2SrGa2As4", "space_group": "C2/m", "property": "spin–orbit splittings at the band edges", "method": {"name": "r²SCAN with spin–orbit coupling", "program": "dft", "known_error": "In our tests on 11 semiconductors with no atom heavier than tellurium, r²SCAN's split-off energies were typically 5% under the measured ones (in Carrier and Wei, arXiv:cond-mat/0403409), while its gaps are usually too narrow, and its spin splittings have had only one test against measurement (Sakano et al., arXiv:1205.3005)."}, "notes": ["The bands, and so the gap, were made self-consistent with spin–orbit coupling, with no atom moved.", "The crystal has an inversion, which with time reversal keeps every level twofold, so no band's spins are split.", "Coordinates of k are in the reciprocal axes of the conventional cell."], "caution": "The crystal's structure or ground state is in some doubt; see the notes after the results.", "values": {"r²SCAN_gap_without_the_coupling_eV": 0.17, "r²SCAN_gap_with_the_coupling_eV": 0.17, "valence_top_at": "near k = (0.98, 0.1, 0)", "conduction_bottom_at": "zone-boundary point k = (1, 0, −0.5)", "valence_spin_splitting_meV": 0, "valence_spin_splitting_coefficient_α_eV_Å": 0, "conduction_spin_splitting_meV": 0, "conduction_spin_splitting_coefficient_α_eV_Å": 0}, "structure": {"cell": {"a": 16.206, "b": 4.212, "c": 7.814, "beta": 110.04}, "sites": [["Ba", "4i", 0.1275, 0, 0.5511], ["Sr", "2a", 0, 0, 0], ["Ga", "4i", 0.3325, 0, 0.0261], ["As", "4i", 0.2122, 0, 0.1787], ["As", "4i", 0.4736, 0, 0.2663]], "relaxed_in": "r²SCAN+rVV10", "starting_structure": "a calculated one from the Alexandria database"}, "ground_state": {"method": "r²SCAN+rVV10", "program": "dft", "energy_above_hull_meV_per_atom": 20, "magnetic_order": "none"}, "notes_on_the_results": {"notes": ["Without the coupling, neither edge is a threefold level that lies clear of the other bands, so no split-off energy is given.", "The remaining notes are on the crystal's structure and ground state.", "In r²SCAN+rVV10, a gap as narrow as this crystal's is often half the real one, or less."]}, "run_times": {"this_property": ["r²SCAN single point, 2 runs (9 atoms): 9 s (36 k-points) and 16 s (160 k-points) on 4 vCPUs (AMD EPYC).", "r²SCAN single point with band energies (9 atoms, 96 k-points, bands at 138 k-points): 13 s on 16 vCPUs (AMD EPYC).", "r²SCAN single point with band energies (9 atoms, 96 k-points, bands at 31 k-points): 15 s on 4 vCPUs (AMD EPYC).", "r²SCAN+SOC single point with band energies (9 atoms, 60 k-points, with a search for the band edges over many further k-points): 24 s on 16 vCPUs (AMD EPYC).", "Together these used 13 vCPU-minutes."]}}